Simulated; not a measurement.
{"formula": "La2NbPt3Ge4", "space_group": "P-4m2", "property": "plasma frequency and Fermi velocity", "method": {"name": "r²SCAN", "program": "The DFT code and BoltzTraP2 26.3.1", "known_error": "In our tests on 28 metals, its plasma frequencies missed the measured ones by 13% in the median and were mostly too high, most of all in the magnets Fe and FeSn, at 1.7 and 2.6 times the measured."}, "notes": ["BoltzTraP2 interpolated the bands from 387 irreducible k-points. The sums over the Fermi surface are at 300 K, without spin–orbit coupling. The plasma frequency is Drude's, unscreened. All electrons are taken to have one mean free path λ, which isn't calculated. Correlations that make electrons heavier are left out.", "These are the figures of the magnetic order that is given, and can change much with that order."], "caution": "The crystal's structure or ground state is in some doubt; see the notes after the results.", "structure": {"cell": {"a": 4.332, "c": 10.596}, "sites": [["La", "2g", 0, 0.5, 0.2637], ["Nb", "1a", 0, 0, 0], ["Pt", "1b", 0.5, 0.5, 0], ["Pt", "2g", 0, 0.5, 0.6201], ["Ge", "1c", 0.5, 0.5, 0.5], ["Ge", "1d", 0, 0, 0.5], ["Ge", "2g", 0, 0.5, 0.8601]], "relaxed_in": "r²SCAN", "starting_structure": "a calculated one from the Alexandria database"}, "values": {"plasma_frequency_eV": 3.24, "rms_fermi_velocity_1e5_m_per_s": 4.9, "resistivity_times_mean_free_path_1e-16_ohm_m2": 26.4, "lowest_plasma_frequency_eV": 0.97, "highest_plasma_frequency_eV": 3.91, "resistivity_times_mean_free_path_along_best_axis_1e-16_ohm_m2": 18.3, "resistivity_times_mean_free_path_along_worst_axis_1e-16_ohm_m2": 228}, "ground_state": {"method": "r²SCAN", "program": "dft", "energy_above_hull_meV_per_atom": 49, "magnetic_order": "antiferromagnetic", "kind_of_order_is_decided_in_this_method": false}, "notes_on_the_results": {"notes": ["The plasma frequency is 3.91 eV in the ab plane and 0.97 along c, with a root mean square of 3.24. On their own k-mesh, these sums have 0.33 states per eV and atom at the Fermi level.", "The resistivity times λ is 18.3 × 10⁻¹⁶ Ω m² in the ab plane and 228 along c, with a harmonic mean of 26.4.", "The remaining notes are on the crystal's structure and ground state.", "The magnetic order is undecided, since the lowest states are too close to rank with confidence. Only some starts reach its moments, and DFT often gives such a metal moments that the real one lacks, so this one's may not be real."]}, "run_times": {"this_property": ["r²SCAN single point with band energies, 7 runs (20 atoms, 256 k-points, spin-polarised): from 68 s (bands at 40 k-points) to 4.5 min (bands at 320 k-points) on 16 vCPUs (AMD EPYC), summing to 20 min.", "BoltzTraP2, band interpolation and Boltzmann transport, 4 runs (20 atoms, 24 bands): from 8 s (70 irreducible k-points) to 13 s (144 irreducible k-points) on 4 vCPUs (AMD EPYC), summing to 42 s.", "Together these used 5.4 vCPU-hours."]}}